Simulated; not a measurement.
{"formula": "MgRh2Pt8", "space_group": "C2/m", "property": "band gap", "method": {"name": "HSE06, without phonons or spin–orbit coupling", "program": "dft", "known_error": "In our tests HSE06 closed several narrow gaps, of up to 0.3 eV, and an optical one of 0.75 eV. A zero can also be false where the real crystal has a lower symmetry."}, "notes": ["The remaining notes are on the crystal's structure and ground state.", "The magnetic orders were compared without spin–orbit coupling, which is strong on Rh, and can change which is lowest."], "caution": "Some of these results are doubtful; see the notes after them.", "structure": {"cell": {"a": 14.118, "b": 3.901, "c": 6.21, "beta": 105.45}, "sites": [["Mg", "2a", 0, 0, 0], ["Rh", "4i", 0.2764, 0, 0.368], ["Pt", "4i", 0.0931, 0, 0.4474], ["Pt", "4i", 0.1819, 0, 0.9157], ["Pt", "4i", 0.3636, 0, 0.8152], ["Pt", "4i", 0.4537, 0, 0.2733]], "relaxed_in": "r²SCAN", "starting_structure": "a calculated one from the Alexandria database"}, "values": {"band_gap_eV": 0.0}, "ground_state": {"method": "r²SCAN", "program": "dft", "energy_above_hull_meV_per_atom": 31, "band_gap_eV": 0.0, "band_gap_with_spin_orbit_eV": 0.0, "magnetic_order": "ferromagnetic", "kind_of_order_is_decided_in_this_method": false}, "notes_on_the_results": {"notes": ["Neither spin has a gap at the Fermi level in HSE06.", "The moments change markedly in HSE06: one on Rh is 1.41 μB, against 0.39 μB in r²SCAN.", "In a metal a hybrid usually overstates the moments of d electrons, so the larger moment needn't be the right one.", "The remaining notes are on the crystal's structure and ground state.", "The magnetic order is undecided, since the lowest states are too close to rank with confidence. DFT often gives a metal weak moments that the real one lacks, so this one's may not be real.", "Spin–orbit coupling takes the ground state's largest spin moment from 0.37 to 0.22 μB."]}, "run_times": {"this_property": ["HSE06 single point with band energies (11 atoms, 135 k-points, bands at 13 k-points, spin-polarised): 7.4 min on 16 vCPUs (Intel Xeon).", "HSE06 single point (11 atoms, 135 k-points, spin-polarised): 3.2 min on 16 vCPUs (Intel Xeon).", "Together these used 2.8 vCPU-hours."]}}